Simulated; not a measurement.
{"formula": "BaTiO3", "space_group": "P4mm", "property": "point defect", "of": {"defect": "P on O's site", "site": ["O", "1b", 0.5, 0.5, 0.0391]}, "method": {"name": "r²SCAN supercell at one k-point, searched from several starting structures in PBEsol, relaxed in VASP, given its energies by single points in our DFT code, corrected for its size, and set against HSE06's band edges, with VASP's changes of energy in a larger supercell of 130 atoms", "program": "VASP 6.6.1 for the supercells' structures, with our DFT code for their energies, our DFT code for the band edges and the permittivity, and pydefect 0.10.1 for the correction", "known_error": "This sort of defect wasn't checked systematically, but donors' levels deeper than 0.1 eV were 0.4 eV from measured ones on average, and anion vacancies' 0.6 eV; formation energies were 0.5 eV off for Schottky and Frenkel pairs, nearly all in halides, and a like calculation of neutral oxygen vacancies was 0.8 eV off; those tests had no larger supercell. All those tests but the oxygen vacancies' had VASP's energies for the supercells, and not our DFT code's. The cells weren't relaxed again in our DFT code, which would usually change the energies only slightly. A capture's relaxation and emission peak are more sensitive to that."}, "notes": ["The remaining notes are on the crystal's structure and ground state.", "The gap in r²SCAN is typically 20 to 30% too narrow, by our tests."], "caution": "Some of these results are doubtful; see the notes after them.", "values": {"host_band_gap_eV": 3.31, "stable_charges": [3, -1], "further_charges_may_be_stable": true, "transition_levels": [{"charges": "+3/-1", "above_valence_band_eV": 2.55, "below_conduction_band_eV": 0.77}], "formation_energy_with_fermi_level_at_valence_band_top_eV": {"+3": -3.76, "+2": null, "+1": 1.58, "0": 4.17, "-1": 6.43}, "formation_energy_with_fermi_level_in_mid_gap_eV": null, "growth_for_these_energies": {"favours_the_defect": "most", "chemical_potentials_from_elements_at_0_K_eV": {"P": -0.39, "O": -4.19}, "in_equilibrium_with": ["solid BaP₂ from the Materials Project", "solid TiP from the Materials Project"]}, "capture_of_a_carrier": {"charge_before": -1, "captures": "hole", "zero_phonon_line_eV": 2.26, "relaxation_energy_eV": 0.76, "mean_phonon_energy_meV": 62, "huang_rhys_factor": null, "classical_barrier_to_nonradiative_capture_eV": null, "emission_peak_if_radiative_eV": 1.5, "emission_width_at_300_K_eV": 0.56}}, "structure": {"cell": {"a": 3.972, "c": 4.113}, "sites": [["Ba", "1a", 0, 0, 0], ["Ti", "1b", 0.5, 0.5, 0.4819], ["O", "1b", 0.5, 0.5, 0.0391], ["O", "2c", 0.5, 0, 0.5222]], "relaxed_in": "r²SCAN", "starting_structure": "a measured one from the Crystallography Open Database"}, "ground_state": {"method": "r²SCAN", "program": "our DFT code", "energy_above_hull_meV_per_atom": 0, "magnetic_order": "none"}, "notes_on_the_results": {"notes": ["By its imaginary polar vibration the perfect crystal would distort at 0 K, and these numbers are for the undistorted form.", "Charges from +3 to −1 were calculated, in a supercell of 60 atoms whose images lie 9.8 Å apart. There, at one mean-value k-point, away from Γ, VASP relaxed 40 defect structures with PBEsol, and then, with r²SCAN, the best at each charge that the defect held. A relaxation stops, often at its first step in the second functional, once it is predicted to gain under 4 meV more in the first or 8 meV in the second, and that gain is counted. One that runs out of steps may have up to 50 meV left. The size correction (after Kumagai and Oba) uses a static permittivity taken as 21 to over 200 by axis. In our DFT code's perturbation theory with r²SCAN a polar vibration is imaginary, at 129i cm⁻¹, so the crystal has no static permittivity of its own, and that vibration is taken as real and very soft. Each of two sites of O had its own search through the charges. The numbers here are for the site O1, on which the defect costs least in r²SCAN, to within 0.05 eV, at a charge of +3.", "Aligned by the mean electrostatic potential, HSE06's valence-band top lies 0.71 eV below r²SCAN's, and its conduction-band bottom 0.42 eV above r²SCAN's, whose gap is 2.18 eV with the supercell's settings. Unless it is said below, a deep level stays put while those edges move, so its depth changes by that edge's shift.", "The formation energies and levels are from single points in our DFT code with r²SCAN, at the same k-point, on the structures that VASP relaxed: the perfect cell's and the defect's at charges of +3, +2, +1, 0 and −1. The elements' energies are our DFT code's too, as the chemical potentials are. The structures, the spins, the orbitals that decide which states count, the changes in the larger supercell and the relaxation that follows a capture are VASP's. So are r²SCAN's own gap and band edges above, and the energy by which the perfect crystal traps a carrier, which therefore compares only roughly with the energies here. Any other structure's energy is VASP's, plus the two codes' difference at the nearest of those charges.", "With r²SCAN, VASP also relaxed the states that are stable or nearly so in a larger supercell, of 130 atoms whose images lie 12.6 Å apart, and corrected them likewise. That changed their energies by −0.15 eV at +3, −0.13 eV at +2, −0.07 eV at +1, +0.03 eV at 0 and +0.02 eV at −1. The results include those changes, while the structures, the relaxation that follows a capture and any other state's energy are the first cell's. Counting from the valence-band top, the first cell alone gave (+3/−1) at 2.50 eV. A still larger cell might move the formation energy by up to as much again, either way.", "The level (+3/−1) takes more than one electron at once, but a charge between may be stable, so a negative U isn't shown.", "At a charge of −1, it has 2 Ti at 2.19 to 2.29 Å and 4 Ba at 2.92 Å, where O had 2 Ti at 1.82 to 2.29 Å and 4 Ba at 2.81 Å. At a charge of +3, it has 2 O at 1.64 Å, where O had 1 Ti at 1.82 Å (of which 1 Ti is now 2.17 Å away), and lies 1.2 Å off the site, and one Ti atom has moved 0.8 Å away from the defect's site.", "At a charge of +1 it or the atoms near it can rearrange, but the best such structure that was found misses being stable by 0.24 eV where it comes nearest: it has 1 O at 1.73 Å, where O had 1 Ti at 1.82 Å (of which 1 Ti is now 2.25 Å away), and one O atom has moved 0.9 Å towards the defect's site.", "At a charge of −1 the defect can capture a hole from the valence-band top, which frees 2.26 eV. The atoms then move, by 1.5 amu^½ Å in mass-weighted distance, and give 0.76 eV to phonons, so the emission peaks at 1.50 eV. Of that relaxation, 0.34 eV is the correction for the cell's size, mostly for the ions' polarisation beyond it. The motion and its forces are only those within the cell. By the forces that set off that motion, the phonons' mean energy is 62 meV. That makes the band 0.51 eV wide at half its height in the cold, and 0.56 eV at 300 K. The classical barrier to capture and the Huang–Rhys factor are too sensitive to the small forces that were left on the initial structure to be given. Any error in HSE06's gap passes into these energies. This capture is at the level (0/−1), 2.26 eV above the valence-band top and 1.05 eV below the conduction-band bottom. That isn't among the levels above, since the state at a charge of 0 misses being stable by 0.29 eV where it comes nearest. In that state, with one unpaired electron and 49% of the atoms' spin on one P, it has 2 Ti at 2.29 to 2.35 Å and 4 Ba at 2.91 to 2.96 Å, where O had 2 Ti at 1.82 to 2.29 Å and 4 Ba at 2.81 Å. Stiff modes rule the phonons' mean energy, so a Huang–Rhys factor made from it would be a lower bound. The hole is taken from its band's edge, though by this method it first traps itself in this crystal, by perhaps 0.20 eV, which would lower the zero-phonon line by as much. In our tests in GaN, this method's emission peaks were 0.15 to 0.9 eV too low.", "The levels on the other site are only for information, and are from r²SCAN's energies in the first supercell, counted from HSE06's valence-band top. On O2 it costs 0.07 eV more in mid-gap, and has (+3/+1) at 2.56 eV; (+1/−1) at 2.56 eV.", "O₂ is taken as no richer than at 1000 K and 1 bar, and all else is at 0 K. With the Fermi level near enough to the valence-band top its energy is below zero, so it would form until it had pushed the Fermi level back.", "No charge more positive than +3 was calculated, though it may reach one, so a level may be missing, and the formation energy too high. Only the nearest neighbours are listed, so longer bonds may be left out. An element's sites are numbered in the order in which the structure lists them. In such a compound of Ti, HSE06's gap may be too wide as well as too narrow, and the levels' depths err with it. The edges' error also passes into the formation energies of charged states, and of those with a shallow or localised carrier.", "Another form of this crystal is 2 meV per atom lower, so this one may be unstable to a distortion that this supercell can't hold.", "The functionals r²SCAN, HSE06 and DD-RSH-CAM agree that this defect can turn positive (a donor level) or negative (an acceptor level), and that it is stable at a charge of +3 and −1. A level counts here however deep it is, and needn't dope the crystal. Further charges may be stable in each. The one level that can be compared is (+3/−1): r²SCAN, HSE06 and DD-RSH-CAM put it 77%, 77% and 73% of the way up their gaps, and differ by 4% of the gap. These results aren't independent: each hybrid starts from r²SCAN's structures and spins and tries no other charge, and r²SCAN takes HSE06's band edges. The programs differ too, since r²SCAN's energies are our DFT code's and a hybrid's are VASP's, which can account for part of any disagreement. In r²SCAN, the two programs put this defect's levels up to 0.08 eV apart, or 2.3% of the gap.", "At some charges this defect may be lower with a carrier that traps itself beside it, since such a trap wasn't sought at every charge. So the values that this is likeliest to change aren't given, and the others are for the structures that were found."]}, "run_times": {"this_property": ["Our DFT code, r²SCAN single point, 7 runs: from 5 s (5 atoms, 128 k-points) to 59 s (60 atoms, 1 k-point, spin-polarised) on 4 vCPUs, summing to 3.5 min.", "Our DFT code, HSE06 single point (5 atoms, 128 k-points): 11 s on 16 vCPUs (AMD EPYC).", "Our DFT code, r²SCAN single point with band energies (5 atoms, 250 k-points, bands at 4 k-points): 5 s on 4 vCPUs (AMD EPYC).", "Our DFT code, r²SCAN DFPT Γ-point phonons, permittivity and Born charges with their ground state (5 atoms, 250 k-points, further k-points of its own for the field's response): 31 s on 4 vCPUs (Intel Xeon).", "pydefect, finite-size charge corrections, 50 runs: 2 to 5 s each on 4 vCPUs, summing to 2.5 min.", "Its runs, timed or not, include those on the perfect crystal, and any on an element, but not those behind its hull of competing phases."]}}